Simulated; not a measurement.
{"film": "amorphous In–Ga–Zn oxide (In:Ga:Zn = 3:2:1)", "defect": "one added H", "series": "Added H atoms in amorphous In–Ga–Zn oxide (In:Ga:Zn = 3:2:1), from site to site", "method": "Plane-wave PAW DFT in our DFT code, at the one k-point (¼, ¼, ¼) and at the film's own fixed lattice. r²SCAN found the structures, with the middle of a smooth cutoff at 330 eV in the searches and then at 540 eV. HSE06, DD-PBE0 and HISS are single points at those structures, at 510 eV. DD-PBE0 has 1/ε∞ = 0.267 of exact exchange, by the film's calculated ε∞, and HISS is a double range-separated hybrid. An even number of electrons was relaxed without spin, and then tested for a lower magnetic state in r²SCAN, but in the hybrids only at saddles with a narrow gap. \"HSE06, relaxed\" is no single point, but has each structure converged again in HSE06. At each charge DFT relaxed starting structures about the site, and for a full shell that stayed there a learned potential proposed more. The lowest form at the site was taken, which needn't be the lowest in the cell. Where hops were searched, it then settled, step by step, into any lower minimum that it reaches with its electrons kept, either over less than 0.2 eV or, if that minimum is no hop away, by a way no higher than its lowest hop. Values are for the settled form unless they say otherwise. H was searched throughout one sphere, of radius 3.5 Å about an O, so its forms lie at different places. At +1 it's a hydroxyl. At −1 it was searched as H⁻ on metal, and separately as a hydroxyl beside two electrons that metals trap within 4.2 Å of the H, and a level takes the lower of those in each method unless it says otherwise. That second search mostly began by drawing two metals together as the O between them made way. It had no learned potential, hops or settling, so how fast its form arises is unknown, and charge 0 wasn't started from it. A hop moves an O or H by over 1.5 Å to another site, or changes what an H is bonded to. It keeps any trapped electrons at every minimum and saddle on its way, and in r²SCAN has a barrier back of at least 0.15 eV. Its barrier is r²SCAN's highest saddle over the start, with no zero-point energy or correction for images. Where it has several, those within 0.1 eV of that one were tested too, and some lower ones, as where its prefactor is large. Its rate adds the waiting time over any of them that lengthens the wait by a quarter or more in some method. An untested one may still be the slowest. A rate is along that one way, and counts no time in any minimum but the start. A hop's end may fall further. A single hop may be undone, so these aren't the activation energies of diffusion. Climbing-image nudged elastic bands (NEBs) ran towards the likeliest neighbouring minima. A saddle was sought at each hump, and any that converged was relaxed down both sides, until saddles, or NEBs with no hump, joined the two ends, or a few rounds had run. The lowest hops found are given, with each sort of end in turn. Rates are from harmonic transition-state theory with quantum modes and no thermal expansion, times Skodje and Truhlar's tunnelling factor for a parabolic barrier. A prefactor is one saddle's rate divided by exp(−barrier/kT), so it includes the zero-point energy, which the barrier leaves out. Every method's rate has r²SCAN's prefactor, in which any other mode within 15 cm⁻¹ of zero counts as 15. The modes are the whole cell's, at the lower cutoff. Structures and charges are r²SCAN's. In, Ga and Zn count as bonded to O within 2.65, 2.35 and 2.5 Å, and to H within 2.45, 2.2 and 2.25. A bond to O is broken or made if it passes that by 0.15 Å on both sides. Coordinates are in Å from the O, the vacant site, the H or the middle of two H.", "film's_making": "The film is modelled by 8 cubic, periodic and stoichiometric cells of 174 atoms, with no surface and no hydrogen of their own. A learned potential cooled each from a melt, at 10 K/ps from 1,900 to 700 K, at no pressure. r²SCAN relaxed the cells to zero pressure, though a cube keeps a shear stress of about 1 GPa, and aged them: it put a vacancy (neutral, and +2) or a proton at each O, or a hydride beside each metal atom, relaxed, undid that and relaxed again, and kept any form that was over 0.04 eV lower with no O–O or metal–metal bond. A wider search can still find lower ones. A sputtered or ALD film isn't made so, and its structure may differ.", "known_errors": "At 34 sites r²SCAN's search was repeated with twice the effort and another seed. Of their 50 lowest barriers, 37 stayed within 0.05 eV. The rest moved by a median of 24%, and three several-fold, mostly as the defect began in another form. At the full cutoff and with opposite finite differences, 12 hops' r²SCAN prefactors moved by 0.08 of a decade (root mean square; 20%), but the harmonic approximation itself wasn't tested. Converged again in cells eight times as large, in r²SCAN at the lower cutoff, 61 barriers moved by 0.10 eV (root mean square; 12% of their mean), and most where the defect rearranges the film widely. Nine more had saddles whose filled level lay over r²SCAN's conduction edge or within 0.3 eV of it, and at least four of those ionised. Even with their electrons kept at the defect, the nine fell by 25% on average (17% in HSE06 at those structures), and two by over 75%. At the same structures, 31 r²SCAN barriers differed in VASP by 0.05 eV (root mean square; 6%). Against the RPA at the same structures, 36 barriers of defects with H were on average 12% lower in r²SCAN, and 7 to 8% in HSE06 and DD-PBE0, while HISS's scattered by 12%. For 24 of bare vacancies, the root mean square difference was 5% in HSE06 and DD-PBE0, 10% in r²SCAN and 14% in HISS. ", "lab_check": "We found no measurement of single hops in a film, or of H⁻'s, so only H⁺'s long-range diffusion was tested. For H⁺ in crystalline In₂O₃, HSE06's diffusivity at 450 °C was 6 times the measured one, within our bar of 30 times, but its activation energy was 44% (0.21 eV) too high, which misses our bar of 25%. In amorphous InGaZnO₄, HSE06's diffusivity (a geometric mean of eight cells) was off from four measured ones by a factor of 12 (from the logarithms' root mean square), within the bar of 30, being about 12 times too low at 100 °C and 19 times too high at 400. Its activation energy was 54% (0.44 eV) over the slope through those four, which misses the bar of 25%, and the other methods' were 46 to 68% over. The search was widened after the first comparison, in which HSE06 had a factor of 14 and 61%. The four are from one study, by way of a later paper's figure, of films rich in H whose ratio we took to be 1:1:1, and don't lie on one line: deuterium's slope up to 200 °C is 0.89 eV, and H's from 300 °C is 1.29. In crystalline ZnO, where we set no bar as measured slopes disagree, HSE06's diffusivity at 300 °C was about 85 times two measured ones, which traps may lower. Models of films' anneals and transistors' drift that were built on like calculations have missed their tests against measurements.", "cell": {"atoms": "In36 Ga24 Zn12 O102", "side_Å": 13.07, "film's_density_g/cm³": 6.15}, "site": "cell 1, site 159, an O that was chosen at random, apart from its cell's others", "charges": [{"charge": "+1", "start": {"hydrogen_is": "a hydroxyl", "hydrogen": [{"nearest_O_Å": 0.985, "next_O_Å": 1.75, "between_those_O_Å": 2.72, "nearest_O's_metals": "In at 2.15 Å (6 O), In at 2.19 Å (5 O), Zn at 2.42 Å (5 O)", "Bader_charge_e": 0.6}]}, "search": "16 relaxations at neighbouring places, 26 NEBs and 34 saddles", "hops": [{"hop": "the proton moves to another O", "saddles_on_the_way": 1, "H_moves_Å": [2.43], "film's_change": {"furthest_move": "O by 0.69 Å", "move_over_0.5_Å": "1 O and 1 In", "bonds_broken": "1 In–O", "bonds_made": "1 Ga–O"}, "saddle": {"its_unstable_mode_moves_most": "H", "hydrogen": [{"nearest_O_Å": 1.157, "next_O_Å": 1.26, "between_those_O_Å": 2.42, "nearest_O's_metals": "Ga at 2.06 Å (5 O), In at 2.19 Å (4 O), In at 2.21 Å (5 O)", "Bader_charge_e": 0.61}], "atoms_within_3.5_Å_of_the_moving_H_xyz": "H 0.00 0.00 0.00; O -0.80 -0.26 0.79; O 0.86 0.18 -0.90; Zn -0.44 1.70 -1.20; In 0.69 -1.74 1.43; Ga -2.42 -0.77 -0.39; O -2.08 0.77 -1.44; In 2.48 1.48 -0.43; O 0.63 2.87 -0.05; O -1.52 -2.17 -1.30; O 1.49 -2.59 -0.21; In -2.21 0.43 2.35; Ga 0.08 -3.00 -1.31; In 1.59 -0.64 -2.84; O 1.12 -0.68 3.08", "imaginary_wavenumber_cm⁻¹": 562}, "end": {"hydrogen_is": "a hydroxyl", "hydrogen": [{"nearest_O_Å": 0.992, "next_O_Å": 1.62, "between_those_O_Å": 2.59, "nearest_O's_metals": "Zn at 2.08 Å (4 O), In at 2.16 Å (6 O), In at 2.21 Å (6 O)", "Bader_charge_e": 0.61}]}, "end_over_the_start_eV": {"r²SCAN": 0.32, "HSE06": 0.25, "DD-PBE0": 0.25, "HISS": 0.19, "HSE06, relaxed": 0.27}, "barrier_eV": {"r²SCAN": 0.48, "HSE06": 0.47, "DD-PBE0": 0.48, "HISS": 0.51, "HSE06, relaxed": 0.49}, "barrier's_range_across_methods": {"eV": 0.04, "percent_of_their_mean": 8}, "zero-point_change_eV": -0.11, "rates": {"100 °C": {"prefactor_THz": 350.0, "log10_of_the_rate_per_second": {"r²SCAN": 8.0, "HSE06": 8.2, "DD-PBE0": 8.0, "HISS": 7.7, "HSE06, relaxed": 7.9}, "range_in_decades": 0.5, "H's_rate_over_D's": 3.5}, "250 °C": {"prefactor_THz": 130.0, "log10_of_the_rate_per_second": {"r²SCAN": 9.5, "HSE06": 9.6, "DD-PBE0": 9.5, "HISS": 9.2, "HSE06, relaxed": 9.4}, "range_in_decades": 0.4, "H's_rate_over_D's": 2.5}, "400 °C": {"prefactor_THz": 79.0, "log10_of_the_rate_per_second": {"r²SCAN": 10.3, "HSE06": 10.4, "DD-PBE0": 10.3, "HISS": 10.1, "HSE06, relaxed": 10.2}, "range_in_decades": 0.3, "H's_rate_over_D's": 2.1}}}, {"hop": "the proton moves to another O", "saddles_on_the_way": 2, "at_the_highest": "H turns on its O", "H_moves_Å": [3.8], "film's_change": {"furthest_move": "O by 0.61 Å", "move_over_0.5_Å": "1 O", "bonds_made": "1 Ga–O"}, "saddle": {"its_unstable_mode_moves_most": "H", "hydrogen": [{"nearest_O_Å": 0.98, "next_O_Å": 2.16, "between_those_O_Å": 2.8, "nearest_O's_metals": "In at 2.19 Å (6 O), In at 2.22 Å (5 O)", "Bader_charge_e": 0.57}], "atoms_within_3.5_Å_of_the_moving_H_xyz": "H 0.00 0.00 0.00; O -0.19 0.39 -0.88; O 2.04 -0.30 0.67; In 1.54 -0.98 -1.21; O -1.04 -0.73 1.78; In -1.98 0.96 0.25; O 0.20 -2.46 -0.42; O 1.11 2.55 0.77; O -2.75 -0.43 -1.09; O -1.31 1.94 2.01; Ga 2.61 1.44 0.89; Ga -1.75 -0.40 -2.56; In -0.50 -2.83 1.55; Ga -0.47 0.37 3.24; O 1.82 0.38 -2.94", "imaginary_wavenumber_cm⁻¹": 327}, "end": {"hydrogen_is": "a hydroxyl", "hydrogen": [{"nearest_O_Å": 0.983, "next_O_Å": 2.02, "between_those_O_Å": 2.97, "nearest_O's_metals": "In at 2.28 Å (5 O), In at 2.29 Å (6 O), In at 2.39 Å (5 O)", "Bader_charge_e": 0.6}]}, "end_over_the_start_eV": {"r²SCAN": -0.42, "HSE06": -0.35, "DD-PBE0": -0.33, "HISS": -0.22, "HSE06, relaxed": -0.33}, "barrier_eV": {"r²SCAN": 0.73, "HSE06": 0.76, "DD-PBE0": 0.77, "HISS": 0.8, "HSE06, relaxed": 0.76}, "barrier's_range_across_methods": {"eV": 0.07, "percent_of_their_mean": 9}, "zero-point_change_eV": -0.03, "rates": {"100 °C": {"prefactor_THz": 71.0, "log10_of_the_rate_per_second": {"r²SCAN": 3.9, "HSE06": 3.5, "DD-PBE0": 3.5, "HISS": 3.0, "HSE06, relaxed": 3.5}, "range_in_decades": 0.9, "H's_rate_over_D's": 1.2}, "250 °C": {"prefactor_THz": 68.0, "log10_of_the_rate_per_second": {"r²SCAN": 6.8, "HSE06": 6.5, "DD-PBE0": 6.4, "HISS": 6.1, "HSE06, relaxed": 6.5}, "range_in_decades": 0.7, "H's_rate_over_D's": 1.2}, "400 °C": {"prefactor_THz": 68.0, "log10_of_the_rate_per_second": {"r²SCAN": 8.3, "HSE06": 8.1, "DD-PBE0": 8.1, "HISS": 7.8, "HSE06, relaxed": 8.1}, "range_in_decades": 0.5, "H's_rate_over_D's": 1.2}}}, {"hop": "the proton moves to another O", "saddles_on_the_way": 1, "H_moves_Å": [3.0], "film's_change": {"furthest_move": "O by 0.58 Å", "move_over_0.5_Å": "2 O", "bonds_broken": "1 In–O", "bonds_made": "1 Ga–O"}, "saddle": {"its_unstable_mode_moves_most": "H", "hydrogen": [{"nearest_O_Å": 1.175, "next_O_Å": 1.37, "between_those_O_Å": 2.51, "nearest_O's_metals": "Ga at 2.12 Å (5 O), In at 2.21 Å (6 O), Zn at 2.22 Å (5 O), In at 2.47 Å (5 O)", "Bader_charge_e": 0.59}], "atoms_within_3.5_Å_of_the_moving_H_xyz": "H 0.00 0.00 0.00; O 0.65 -0.96 -0.18; O -0.95 0.84 0.51; In -0.57 -1.30 1.64; Zn 1.56 -0.04 -1.98; Ga -0.64 -2.16 -1.36; O -0.12 -0.88 -2.70; O -1.46 -2.49 0.22; O 2.34 0.67 1.96; O 2.66 1.33 -0.99; In -0.72 3.09 -0.22; O -0.01 -0.04 3.23; Ga 2.50 2.05 0.69; In -1.25 1.68 2.78", "imaginary_wavenumber_cm⁻¹": 1066}, "end": {"hydrogen_is": "a hydroxyl", "hydrogen": [{"nearest_O_Å": 0.978, "next_O_Å": 1.96, "between_those_O_Å": 2.93, "nearest_O's_metals": "In at 2.30 Å (5 O), In at 2.31 Å (6 O)", "Bader_charge_e": 0.59}]}, "end_over_the_start_eV": {"r²SCAN": -0.14, "HSE06": -0.2, "DD-PBE0": -0.2, "HISS": -0.25, "HSE06, relaxed": -0.19}, "barrier_eV": {"r²SCAN": 0.88, "HSE06": 0.93, "DD-PBE0": 0.95, "HISS": 1.07, "HSE06, relaxed": 0.94}, "barrier's_range_across_methods": {"eV": 0.19, "percent_of_their_mean": 20}, "zero-point_change_eV": -0.15, "rates": {"100 °C": {"prefactor_THz": 7100.0, "log10_of_the_rate_per_second": {"r²SCAN": 4.0, "HSE06": 3.3, "DD-PBE0": 3.0, "HISS": 1.4, "HSE06, relaxed": 3.2}, "range_in_decades": 2.6, "H's_rate_over_D's": 5.6}, "250 °C": {"prefactor_THz": 1600.0, "log10_of_the_rate_per_second": {"r²SCAN": 6.8, "HSE06": 6.2, "DD-PBE0": 6.0, "HISS": 4.9, "HSE06, relaxed": 6.1}, "range_in_decades": 1.8, "H's_rate_over_D's": 3.2}, "400 °C": {"prefactor_THz": 780.0, "log10_of_the_rate_per_second": {"r²SCAN": 8.3, "HSE06": 7.9, "DD-PBE0": 7.8, "HISS": 6.9, "HSE06, relaxed": 7.9}, "range_in_decades": 1.4, "H's_rate_over_D's": 2.4}}}]}, {"charge": "−1", "start": {"hydrogen_is": "H on metal", "hydrogen": [{"nearest_O_Å": 2.359, "its_metals": "In at 1.86 Å (6 O), In at 1.92 Å (5 O)", "Bader_charge_e": -0.43}]}, "search": "22 relaxations at neighbouring places, 16 NEBs and 22 saddles", "ionising": "It can give electrons to the conduction band, as it becomes a hydroxyl. In r²SCAN the lowest such way found has its top 1.09 eV over the start. That is only an upper bound, and has no rate, since the band lies well over its true edge at this k-point.", "hops": [{"hop": "H moves among the metals", "saddles_on_the_way": 2, "at_the_highest": "a rearrangement on the way", "H_moves_Å": [2.25], "film's_change": {"furthest_move": "O by 1.06 Å", "move_over_0.5_Å": "3 O, 1 In and 1 Zn", "bonds_broken": "1 In–O and 2 Zn–O", "bonds_made": "2 In–O and 1 Ga–O"}, "saddle": {"its_unstable_mode_moves_most": "In", "hydrogen": [{"nearest_O_Å": 2.418, "its_metals": "Zn at 1.69 Å (3 O), In at 2.18 Å (5 O)", "Bader_charge_e": -0.47}], "moving_O's_metals": "Ga at 1.88 Å (4 O), Ga at 1.89 Å (4 O), Zn at 2.11 Å (4 O)", "atoms_within_3.5_Å_of_the_moving_O_xyz": "O 0.00 0.00 0.00; Ga -1.86 0.01 -0.22; Ga 0.87 1.15 -1.22; Zn 1.43 -0.14 1.54; In 0.89 -2.61 -0.37; O -2.30 -0.87 1.32; O 0.09 2.78 -0.61; O -1.94 -0.78 -1.94; O 2.64 0.98 -0.71; O 1.47 -1.49 -2.01; Ga -0.08 2.63 1.25; O 1.36 1.76 1.93; O 2.48 -1.56 0.63; O 0.14 1.02 -2.88; O -1.60 1.89 1.92; O -2.56 1.64 -1.15; O 0.53 -0.75 3.15; In -1.44 0.06 3.14", "imaginary_wavenumber_cm⁻¹": 54}, "end": {"hydrogen_is": "H on metal", "hydrogen": [{"nearest_O_Å": 2.424, "its_metals": "Zn at 1.60 Å (3 O), In at 2.21 Å (5 O)", "Bader_charge_e": -0.42}]}, "end_over_the_start_eV": {"r²SCAN": 0.36, "HSE06": 0.43, "DD-PBE0": 0.45, "HISS": 0.58, "HSE06, relaxed": 0.43}, "barrier_eV": {"r²SCAN": 0.53, "HSE06": 0.58, "DD-PBE0": 0.59, "HISS": 0.64, "HSE06, relaxed": 0.58}, "barrier's_range_across_methods": {"eV": 0.1, "percent_of_their_mean": 18}, "zero-point_change_eV": -0.04, "other_saddles_that_slow_it": [{"over_r²SCAN's_highest_eV": {"r²SCAN": 0.0, "HSE06": 0.03, "DD-PBE0": 0.04, "HISS": 0.15}, "imaginary_wavenumber_cm⁻¹": 80, "zero-point_change_eV": -0.07, "prefactor_THz": {"100 °C": 38.0, "250 °C": 27.0, "400 °C": 23.0}}], "rates": {"100 °C": {"prefactor_THz": 21.0, "log10_of_the_rate_per_second": {"r²SCAN": 5.9, "HSE06": 5.1, "DD-PBE0": 4.9, "HISS": 3.0, "HSE06, relaxed": 5.1}, "range_in_decades": 3.0, "H's_rate_over_D's": 1.2}, "250 °C": {"prefactor_THz": 18.0, "log10_of_the_rate_per_second": {"r²SCAN": 7.9, "HSE06": 7.3, "DD-PBE0": 7.2, "HISS": 5.9, "HSE06, relaxed": 7.3}, "range_in_decades": 2.0, "H's_rate_over_D's": 1.1}, "400 °C": {"prefactor_THz": 17.0, "log10_of_the_rate_per_second": {"r²SCAN": 9.0, "HSE06": 8.5, "DD-PBE0": 8.4, "HISS": 7.4, "HSE06, relaxed": 8.5}, "range_in_decades": 1.5, "H's_rate_over_D's": 1.1}}, "notes": ["Its rates, and H's over D's (in r²SCAN), count the other saddle given too, while the barrier and the prefactor beside them are those of r²SCAN's highest alone. A height over it is from single points at both saddles, as the search left them, with spin tested only at a narrow gap. Relaxed HSE06 takes HSE06's."]}, {"hop": "H moves among the metals", "saddles_on_the_way": 1, "H_moves_Å": [3.16], "film's_change": {"furthest_move": "O by 0.85 Å", "move_over_0.5_Å": "2 O", "bonds_broken": "1 In–O", "bonds_made": "2 In–O and 1 Ga–O"}, "saddle": {"its_unstable_mode_moves_most": "H", "hydrogen": [{"nearest_O_Å": 2.344, "its_metals": "In at 1.77 Å (4 O), In at 2.31 Å (5 O)", "Bader_charge_e": -0.42}], "atoms_within_3.5_Å_of_the_moving_H_xyz": "H 0.00 0.00 0.00; In 0.18 -1.15 -1.33; In 1.07 1.30 1.58; O 0.92 -0.69 2.04; O -0.73 2.25 1.21; O 0.71 0.53 -2.53; In -2.38 1.19 0.62; O 2.02 1.83 -0.24; O -1.82 -0.78 -1.93; O -0.93 -2.64 -0.05; In -0.72 -1.94 2.02; O -2.45 -0.74 1.44; Zn -1.36 1.22 -2.54; In 2.77 0.70 -1.94", "imaginary_wavenumber_cm⁻¹": 102}, "end": {"hydrogen_is": "H on metal", "hydrogen": [{"nearest_O_Å": 2.458, "its_metals": "In at 1.90 Å (5 O), In at 2.09 Å (5 O)", "Bader_charge_e": -0.48}]}, "end_over_the_start_eV": {"r²SCAN": 0.34, "HSE06": 0.41, "DD-PBE0": 0.43, "HISS": 0.55, "HSE06, relaxed": 0.43}, "barrier_eV": {"r²SCAN": 0.76, "HSE06": 0.8, "DD-PBE0": 0.81, "HISS": 0.88, "HSE06, relaxed": 0.81}, "barrier's_range_across_methods": {"eV": 0.12, "percent_of_their_mean": 14}, "zero-point_change_eV": -0.03, "rates": {"100 °C": {"prefactor_THz": 5.7, "log10_of_the_rate_per_second": {"r²SCAN": 2.4, "HSE06": 1.9, "DD-PBE0": 1.8, "HISS": 0.9, "HSE06, relaxed": 1.8}, "range_in_decades": 1.6, "H's_rate_over_D's": 1.2}, "250 °C": {"prefactor_THz": 5.0, "log10_of_the_rate_per_second": {"r²SCAN": 5.3, "HSE06": 5.0, "DD-PBE0": 4.9, "HISS": 4.2, "HSE06, relaxed": 4.9}, "range_in_decades": 1.1, "H's_rate_over_D's": 1.1}, "400 °C": {"prefactor_THz": 4.8, "log10_of_the_rate_per_second": {"r²SCAN": 7.0, "HSE06": 6.7, "DD-PBE0": 6.6, "HISS": 6.1, "HSE06, relaxed": 6.6}, "range_in_decades": 0.9, "H's_rate_over_D's": 1.1}}}]}], "note_on_the_runs": "A run of rough relaxations has up to four, with the time of all and the steps of the longest.", "run_times": ["rough r²SCAN relaxations of a search, in our DFT code, 10 runs (175 atoms): 202 to 589 s each on 8 vCPUs (AMD EPYC).", "rough r²SCAN bands, with their saddles and descents, in our DFT code, 42 runs (175 atoms): 113 to 3,167 s each on 8 vCPUs (AMD EPYC).", "r²SCAN saddle search and single point, in our DFT code, 6 runs (175 atoms): 204 to 517 s each on 8 vCPUs (AMD EPYC).", "single points in HSE06, DD-PBE0, HISS, with the search for lower states, in our DFT code, 10 runs (175 atoms): 38 to 50 s each on one H200.", "HSE06 saddle search and single point, in our DFT code, 5 runs (175 atoms): 27 to 39 s each on one H200.", "r²SCAN relaxation and single point, in our DFT code, 5 runs (175 atoms): 161 to 228 s each on 8 vCPUs (AMD EPYC).", "HSE06 relaxation and single point, in our DFT code, 5 runs (175 atoms): 21 to 35 s each on one H200.", "the whole cell's rough r²SCAN force constants, by finite differences, in our DFT code, 7 runs (175 atoms): 176 to 205 s each on one H200.", "the whole cell's rough r²SCAN force constants, by finite differences, in our DFT code (175 atoms): 192 s on one H100.", "single points in r²SCAN, HSE06, DD-PBE0, HISS, with the search for lower states, in our DFT code, 2 runs (175 atoms): 42 to 44 s each on one H100."]}